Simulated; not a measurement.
{"series": "Core levels of the products of the adsorption of the carboxylic acids, RCOOH, on bare monoclinic HfO₂(-111)", "what_changes": "the group R", "about": "These values are gathered from the members' own records, and the series may have further members that aren't given here. A pair of members is compared in the methods that have both. The methods disagree on it if two put it in opposite orders, each by more than any stated margin, and it's otherwise too close to tell if one is within that margin. Signs are counted likewise. A percentage is null where the mean size is within the margin. Agreement between methods doesn't show that they're right.", "quantities": [{"quantity": "O 1s binding energy from the clean face's vacuum level, in eV", "methods_and_checks": ["Plane-wave PAW DFT in VASP 6.6.1, as the difference of total energies with and without a core hole, corrected on a surface for the hole's periodic images. Each functional takes the same structure, which r²SCAN+rVV10 in our DFT code relaxed, mostly from a learned potential's proposal. Each element's binding energies are tied to one measured line, so the functionals' agreement on their size shows little, and it's their changes between members that test them. The runs have a frozen core, and on our test molecules r²SCAN's 2p shifts of Al, Si, P and S were on average 6 to 7% larger than all-electron PySCF's, by up to 0.6 eV, and some metals' were off by as large a share or more. A small shift whose initial- and final-state parts nearly cancel can be off by a larger one. A member with unlike atoms of an element gives the sort that its note names. Unless the quantity names an element, that atom can be of another element from one member to the next, as the one that binds comes first. Outside metals each face has its own zero, its vacuum level, so a change of binding energy between faces includes that of their potentials, and spectra wouldn't show it as it stands. Members can differ in their site and coverage, and their own records have the known errors."], "members": [{"member": "HCOOH", "note": "1s of O in CHO2, bonded to C, and to Hf of the surface; its sort is unchecked against measurements", "r²SCAN": 537.72, "HSE06": 537.7, "PBEsol": 537.76}, {"member": "AcOH", "note": "1s of O in C2H3O2, bonded to C, and to Hf of the surface; its sort is unchecked against measurements", "r²SCAN": 537.28, "HSE06": 537.25, "PBEsol": 537.33}, {"member": "EtCOOH", "note": "1s of O in C3H5O2, bonded to C, and to Hf of the surface; its sort is unchecked against measurements", "r²SCAN": 537.17, "HSE06": 537.15, "PBEsol": 537.22}, {"member": "CF3COOH", "note": "1s of O in C2F3O2, bonded to C, and to Hf of the surface; its sort is unchecked against measurements", "r²SCAN": 537.71, "HSE06": 537.7, "PBEsol": 537.72}], "agreement": {"margin": 0.1, "all methods": {"on_each_member's_sign": {"agree": 4, "disagree": 0}, "on_each_pair's_order": {"agree": 4, "disagree": 0, "too_close_to_tell": 2}}, "HSE06 against r²SCAN": {"on_each_member's_sign": {"agree": 4, "disagree": 0}, "on_each_pair's_order": {"agree": 4, "disagree": 0, "too_close_to_tell": 2}, "mean_difference": -0.02, "mean_absolute_difference_as_percent_of_the_mean_size": 0.0, "mean_absolute_difference_in_changes_between_members_as_percent_of_their_mean_size": 2.9}, "PBEsol against r²SCAN": {"on_each_member's_sign": {"agree": 4, "disagree": 0}, "on_each_pair's_order": {"agree": 5, "disagree": 0, "too_close_to_tell": 1}, "mean_difference": 0.0375, "mean_absolute_difference_as_percent_of_the_mean_size": 0.0, "mean_absolute_difference_in_changes_between_members_as_percent_of_their_mean_size": 6.3}}}, {"quantity": "shift of the named atom's line from the free molecule's, in eV", "methods_and_checks": ["Plane-wave PAW DFT in VASP 6.6.1, as the difference of total energies with and without a core hole, corrected on a surface for the hole's periodic images. Each functional takes the same structure, which r²SCAN+rVV10 in our DFT code relaxed, mostly from a learned potential's proposal. Each element's binding energies are tied to one measured line, so the functionals' agreement on their size shows little, and it's their changes between members that test them. The runs have a frozen core, and on our test molecules r²SCAN's 2p shifts of Al, Si, P and S were on average 6 to 7% larger than all-electron PySCF's, by up to 0.6 eV, and some metals' were off by as large a share or more. A small shift whose initial- and final-state parts nearly cancel can be off by a larger one. A member with unlike atoms of an element gives the sort that its note names. Unless the quantity names an element, that atom can be of another element from one member to the next, as the one that binds comes first. Outside metals each face has its own zero, its vacuum level, so a change of binding energy between faces includes that of their potentials, and spectra wouldn't show it as it stands. Members can differ in their site and coverage, and their own records have the known errors."], "members": [{"member": "HCOOH", "note": "1s of O in CHO2, bonded to C, and to Hf of the surface; counted from free HCOOH's O bonded to C; its sort is unchecked against measurements", "r²SCAN": -1.16, "HSE06": -1.18, "PBEsol": -1.21}, {"member": "AcOH", "note": "1s of O in C2H3O2, bonded to C, and to Hf of the surface; counted from free AcOH's O bonded to C; its sort is unchecked against measurements", "r²SCAN": -0.91, "HSE06": -0.94, "PBEsol": -0.93}, {"member": "EtCOOH", "note": "1s of O in C3H5O2, bonded to C, and to Hf of the surface; counted from free EtCOOH's O bonded to C; its sort is unchecked against measurements", "r²SCAN": -0.89, "HSE06": -0.91, "PBEsol": -0.91}, {"member": "CF3COOH", "note": "1s of O in C2F3O2, bonded to C, and to Hf of the surface; counted from free CF3COOH's O bonded to C; its sort is unchecked against measurements", "r²SCAN": -1.75, "HSE06": -1.79, "PBEsol": -1.77}], "agreement": {"margin": 0.1, "all methods": {"on_each_member's_sign": {"agree": 4, "disagree": 0}, "on_each_pair's_order": {"agree": 5, "disagree": 0, "too_close_to_tell": 1}}, "HSE06 against r²SCAN": {"on_each_member's_sign": {"agree": 4, "disagree": 0}, "on_each_pair's_order": {"agree": 5, "disagree": 0, "too_close_to_tell": 1}, "mean_difference": -0.0275, "mean_absolute_difference_as_percent_of_the_mean_size": 2.3, "mean_absolute_difference_in_changes_between_members_as_percent_of_their_mean_size": 2.5}, "PBEsol against r²SCAN": {"on_each_member's_sign": {"agree": 4, "disagree": 0}, "on_each_pair's_order": {"agree": 5, "disagree": 0, "too_close_to_tell": 1}, "mean_difference": -0.0275, "mean_absolute_difference_as_percent_of_the_mean_size": 2.3, "mean_absolute_difference_in_changes_between_members_as_percent_of_their_mean_size": 3.2}}}, {"quantity": "C 1s binding energy from the clean face's vacuum level, in eV", "methods_and_checks": ["Plane-wave PAW DFT in VASP 6.6.1, as the difference of total energies with and without a core hole, corrected on a surface for the hole's periodic images. Each functional takes the same structure, which r²SCAN+rVV10 in our DFT code relaxed, mostly from a learned potential's proposal. Each element's binding energies are tied to one measured line, so the functionals' agreement on their size shows little, and it's their changes between members that test them. The runs have a frozen core, and on our test molecules r²SCAN's 2p shifts of Al, Si, P and S were on average 6 to 7% larger than all-electron PySCF's, by up to 0.6 eV, and some metals' were off by as large a share or more. A small shift whose initial- and final-state parts nearly cancel can be off by a larger one. A member with unlike atoms of an element gives the sort that its note names. Unless the quantity names an element, that atom can be of another element from one member to the next, as the one that binds comes first. Outside metals each face has its own zero, its vacuum level, so a change of binding energy between faces includes that of their potentials, and spectra wouldn't show it as it stands. Members can differ in their site and coverage, and their own records have the known errors."], "members": [{"member": "HCOOH", "note": "1s of C in CHO2, bonded to H and 2 O; its own record has a doubt; its sort is unchecked against measurements. Its energy was slow to settle, probably as electrons drifted into a level that the hole pulls down, so every functional's value may include some or all of that transfer.", "r²SCAN": 294.15, "HSE06": 294.48, "PBEsol": 293.93}, {"member": "AcOH", "note": "1s of C in C2H3O2, bonded to 2 O and C; its own record has a doubt; its sort is unchecked against measurements. Its energy was slow to settle, probably as electrons drifted into a level that the hole pulls down, so every functional's value may include some or all of that transfer.", "r²SCAN": 293.99, "HSE06": 294.3}, {"member": "EtCOOH", "note": "1s of C in C3H5O2, bonded to 2 O and C; its own record has a doubt; its sort is unchecked against measurements. Its energy was slow to settle, probably as electrons drifted into a level that the hole pulls down, so every functional's value may include some or all of that transfer.", "HSE06": 294.14, "PBEsol": 293.67}, {"member": "CF3COOH", "note": "1s of C in C2F3O2, bonded to 2 O and C; its own record has a doubt; its sort is unchecked against measurements. Its energy was slow to settle, probably as electrons drifted into a level that the hole pulls down, so every functional's value may include some or all of that transfer.", "r²SCAN": 294.27, "HSE06": 294.66, "PBEsol": 294.06}]}, {"quantity": "shift from the substrate's own line, of a surface atom that the species has changed, in eV", "methods_and_checks": ["Plane-wave PAW DFT in VASP 6.6.1, as the difference of total energies with and without a core hole, corrected on a surface for the hole's periodic images. Each functional takes the same structure, which r²SCAN+rVV10 in our DFT code relaxed, mostly from a learned potential's proposal. Each element's binding energies are tied to one measured line, so the functionals' agreement on their size shows little, and it's their changes between members that test them. The runs have a frozen core, and on our test molecules r²SCAN's 2p shifts of Al, Si, P and S were on average 6 to 7% larger than all-electron PySCF's, by up to 0.6 eV, and some metals' were off by as large a share or more. A small shift whose initial- and final-state parts nearly cancel can be off by a larger one. A member with unlike atoms of an element gives the sort that its note names. Unless the quantity names an element, that atom can be of another element from one member to the next, as the one that binds comes first. Outside metals each face has its own zero, its vacuum level, so a change of binding energy between faces includes that of their potentials, and spectra wouldn't show it as it stands. Members can differ in their site and coverage, and their own records have the known errors."], "members": [{"member": "HCOOH", "note": "4f7/2 of surface Hf bonded to 6 O, and to O of the species; its sort is unchecked against measurements", "r²SCAN": 0.1, "HSE06": 0.12, "PBEsol": 0.1}, {"member": "AcOH", "note": "4f7/2 of surface Hf bonded to 6 O, and to O of the species; its sort is unchecked against measurements", "r²SCAN": -0.01, "HSE06": 0.01, "PBEsol": -0.02}, {"member": "EtCOOH", "note": "4f7/2 of surface Hf bonded to 6 O, and to O of the species; its sort is unchecked against measurements", "r²SCAN": -0.01, "HSE06": 0.01, "PBEsol": -0.02}, {"member": "CF3COOH", "note": "4f7/2 of surface Hf bonded to 6 O, and to O of the species; its sort is unchecked against measurements", "r²SCAN": 0.03, "HSE06": 0.05, "PBEsol": 0.02}], "agreement": {"margin": 0.1, "all methods": {"on_each_member's_sign": {"agree": 0, "disagree": 0, "too_close_to_tell": 4}, "on_each_pair's_order": {"agree": 2, "disagree": 0, "too_close_to_tell": 4}}, "HSE06 against r²SCAN": {"on_each_member's_sign": {"agree": 0, "disagree": 0, "too_close_to_tell": 4}, "on_each_pair's_order": {"agree": 2, "disagree": 0, "too_close_to_tell": 4}, "mean_difference": 0.02, "mean_absolute_difference_as_percent_of_the_mean_size": null, "mean_absolute_difference_in_changes_between_members_as_percent_of_their_mean_size": null}, "PBEsol against r²SCAN": {"on_each_member's_sign": {"agree": 0, "disagree": 0, "too_close_to_tell": 4}, "on_each_pair's_order": {"agree": 2, "disagree": 0, "too_close_to_tell": 4}, "mean_difference": -0.0075, "mean_absolute_difference_as_percent_of_the_mean_size": null, "mean_absolute_difference_in_changes_between_members_as_percent_of_their_mean_size": null}}}]}